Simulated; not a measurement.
{"formula": "SrPtV2O8", "space_group": "P-3m1", "property": "relaxed structure and formation energy", "method": {"name": "r²SCAN", "program": "our DFT code", "known_error": "On oxides and halides in our tests, it missed measured formation enthalpies by 0.07 eV per atom and volumes by 1% on average. Its competing phases and elements may have used any of our builds. Put on one zero, their energies agreed within 0.13 meV per atom in nine of ten, but about one magnetic run in fifty ended in another state."}, "notes": ["A learned potential took the relaxation's first steps, and DFT finished it. No distortion of lower symmetry was looked for, except any that an order of spins or orbitals brings, so the crystal may be unstable against one.", "The values with spin–orbit coupling rest on a further run, with no atom moved. All the others leave it out. In our tests on six compounds, our DFT code and VASP differed by 0.01 eV per atom on average in the coupling's effect on the formation energy.", "The hull is built from a list of measured and predicted phases of these elements, in the same method. Most of those were relaxed by a learned potential and then loosely by DFT, which in a few left the potential's cell as it was.", "In our tests the cohesive energies of 22 transition metals missed by 0.4 eV per atom on average, and a compound carries its elements' errors in proportion.", "A label such as O1 counts that element's sites, in the structure's order.", "The formation energy is relative to fcc Sr (ferromagnetic in r²SCAN, unlike the real metal; the moments lower that metal by about 8 meV per Sr atom), fcc Pt, bcc V and O₂ molecules.", "Our list of phases has no other structure of this formula, so none was compared.", "In our tests on thirteen oxides of pentavalent V, the gap in r²SCAN was from 13% narrower than the measured one to 30% wider, and more often wider."], "structure": {"cell": {"a": 5.497, "c": 6.803}, "sites": [["Sr", "1a", 0, 0, 0], ["Pt", "1b", 0, 0, 0.5], ["V", "2d", "1/3", "2/3", 0.2453], ["O", "2d", "1/3", "2/3", 0.005], ["O", "6i", 0.1587, 0.8413, 0.3152]], "relaxed_in": "r²SCAN", "before_relaxation": {"source": "a calculated one from the Alexandria database", "space_group": "P-3m1", "cell": {"a": 5.597, "c": 6.889}, "sites": [["Sr", "1a", 0, 0, 0], ["Pt", "1b", 0, 0, 0.5], ["V", "2d", "1/3", "2/3", 0.2475], ["O", "2d", "1/3", "2/3", 0.0054], ["O", "6i", 0.1576, 0.8424, 0.314]]}}, "values": {"formation_energy_eV_per_atom": -2.221, "energy_above_hull_meV_per_atom": 51, "cohesive_energy_eV_per_atom": 5.52, "band_gap_eV": 2.18, "gap_is_direct": false, "least_direct_gap_eV": 2.34, "density_g_per_cm3": 4.78, "volume_Å3_per_atom": 14.84, "magnetic_order": "none", "formation_energy_with_spin_orbit_eV_per_atom": -2.231, "band_gap_with_spin_orbit_eV": 2.13, "least_direct_gap_with_spin_orbit_eV": 2.25, "dimensions_of_bonding": 3, "is_polar": false, "nearest_neighbours_Å": {"V–O": 1.64, "Pt–O": 1.97, "Sr–O": 2.62}, "neighbours": {"Sr": "12 O (6 at 2.62 and 6 at 3.17 Å)", "Pt": "6 O at 1.97 Å [PtO₆ octahedron, angles 83 to 97°]", "V": "4 O (1 at 1.64 and 3 at 1.73 Å) [VO₄ tetrahedron, angles 106 to 113°]", "O1": "1 V at 1.64 Å and 3 Sr at 3.17 Å", "O2": "1 V at 1.73 Å, 1 Pt at 1.97 Å (V–O–Pt 156°) and 1 Sr at 2.62 Å"}, "shortest_distances_of_other_pairs_Å": {"Sr–Pt": 3.4, "Sr–V": 3.59, "Pt–V": 3.62}, "lowest_mixture_of_other_formulas": [{"formula": "SrV2O6", "space_group": "Pnma", "share_of_atoms": 0.75, "formation_energy_eV_per_atom": -2.821, "structure_is_from": "the Materials Project"}, {"formula": "PtO2", "space_group": "Pnnm", "share_of_atoms": 0.25, "formation_energy_eV_per_atom": -0.625, "structure_is_from": "the Materials Project"}], "energy_above_that_mixture_meV_per_atom": 51}, "notes_on_the_results": {"notes": ["Through its 12 O, Sr shares faces with 2 Pt, and edges with 6 Sr and 6 V. Through its 6 O, Pt shares faces with 2 Sr, and corners with 6 V. Through its 4 O, V shares edges with 3 Sr, and corners with 3 Pt.", "No moments survive from a start with parallel spins.", "The band gap is indirect, from L to a point near k = (0.22, 0.21, 0.08). The least direct gap lies at a point near k = (0.31, 0.14, 0.5). Here k is in the reciprocal axes of the conventional cell."]}, "run_times": {"relaxation_and_ground_state": ["The learned potential PET-OMat, first guess at the structure, which DFT may not use (12 atoms): 10 s on 4 vCPUs (AMD EPYC).", "Our DFT code, r²SCAN single point, 3 runs (12 atoms): from 7 s (36 k-points) to 15 s (288 k-points) on 4 vCPUs (AMD EPYC), summing to 36 s.", "Our DFT code, r²SCAN relaxation (12 atoms, 4×4×4 k-mesh, 6 steps): 15 s on 4 vCPUs (AMD EPYC).", "Our DFT code, r²SCAN single point with band energies, 3 runs (12 atoms, 72 k-points): from 9 s (bands at 39 k-points) to 9 s (bands at 19 k-points) on 4 vCPUs (AMD EPYC), summing to 27 s.", "Our DFT code, r²SCAN+SOC single point with band energies (12 atoms, 36 k-points, bands at 12 k-points): 12 s on 16 vCPUs (Intel Xeon).", "Together these used 9.1 vCPU-minutes."]}}